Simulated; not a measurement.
{"formula": "Ca3AuAl3", "space_group": "C2/m", "property": "relaxed structure and formation energy", "method": {"name": "r²SCAN", "program": "our DFT code", "known_error": "On alloys and other crystals with few anions or none in our tests, it missed measured formation enthalpies by 0.05 eV per atom and volumes by 1.5% on average. Its competing phases and elements may have used any of our builds. Put on one zero, their energies agreed within 0.13 meV per atom in nine of ten, but about one magnetic run in fifty ended in another state."}, "notes": ["The values with spin–orbit coupling rest on a further run, with no atom moved. All the others leave it out. In our tests on six compounds, our DFT code and VASP differed by 0.01 eV per atom on average in the coupling's effect on the formation energy.", "The hull is built from a list of measured and predicted phases of these elements, in the same method. Most of those were relaxed by a learned potential and then loosely by DFT, which in a few left the potential's cell as it was.", "In our tests the cohesive energies of 22 transition metals missed by 0.4 eV per atom on average, and a compound carries its elements' errors in proportion.", "The states at the Fermi level are averaged over about 0.1 eV.", "A label such as Ca1 counts that element's sites, in the structure's order.", "The formation energy is relative to fcc Ca, fcc Au and fcc Al.", "Our list of phases has no other structure of this formula, so none was compared."], "values": {"formation_energy_eV_per_atom": -0.439, "energy_above_hull_meV_per_atom": 62, "cohesive_energy_eV_per_atom": 3.36, "band_gap_eV": 0.0, "states_at_fermi_level_per_eV_per_atom": 0.64, "unenhanced_sommerfeld_coefficient_mJ_per_K2_per_mol_of_atoms": 1.5, "density_g_per_cm3": 3.71, "volume_Å3_per_atom": 25.43, "magnetic_order": "none", "formation_energy_with_spin_orbit_eV_per_atom": -0.45, "band_gap_with_spin_orbit_eV": 0.0, "states_at_fermi_level_with_spin_orbit_per_eV_per_atom": 0.65, "dimensions_of_bonding": 3, "is_polar": false, "nearest_neighbours_Å": {"Au–Al": 2.59, "Al–Al": 2.62, "Ca–Au": 3.16, "Ca–Al": 3.2}, "neighbours": {"Ca1": "4 Au (1 at 3.16, 2 at 3.31 and 1 at 3.44 Å), 7 Al at 3.21 to 3.46 Å and 4 Ca (1 at 3.73, 2 at 3.86 and 1 at 3.90 Å)", "Ca2": "7 Al at 3.23 to 3.32 Å and 6 Ca (1 at 3.83, 1 at 3.86 and 4 at 3.96 Å)", "Ca3": "6 Al at 3.20 to 3.30 Å, 2 Au at 3.33 Å and 6 Ca at 3.83 to 3.96 Å", "Au": "4 Al (2 at 2.59, 1 at 2.60 and 1 at 2.71 Å) and 6 Ca at 3.16 to 3.44 Å", "Al1": "3 Au (2 at 2.59 and 1 at 2.71 Å), 1 Al at 3.15 Å and 6 Ca at 3.21 to 3.46 Å", "Al2": "2 Al at 2.62 and 2.64 Å (115° apart) and 7 Ca (2 at 3.23, 3 at 3.26 and 2 at 3.28 Å)", "Al3": "1 Au at 2.60 Å, 1 Al at 2.64 Å (Au–Al–Al 116°) and 7 Ca at 3.20 to 3.32 Å"}, "shortest_distances_of_other_pairs_Å": {"Au–Au": 3.89}, "lowest_mixture_of_other_formulas": [{"formula": "CaAl2", "space_group": "Fd-3m", "share_of_atoms": 0.643, "formation_energy_eV_per_atom": -0.363, "structure_is_from": "the Materials Project"}, {"formula": "Ca3Au2", "space_group": "R-3", "share_of_atoms": 0.357, "formation_energy_eV_per_atom": -0.747, "structure_is_by_analogy": true}], "energy_above_that_mixture_meV_per_atom": 62}, "structure": {"cell": {"a": 11.115, "b": 4.547, "c": 15.009, "beta": 110.13}, "sites": [["Ca", "4i", 0.0249, 0, 0.3831], ["Ca", "4i", 0.1064, 0, 0.922], ["Ca", "4i", 0.2492, 0, 0.2322], ["Au", "4i", 0.2544, 0, 0.6062], ["Al", "4i", 0.3493, 0, 0.4621], ["Al", "4i", 0.3998, 0, 0.9217], ["Al", "4i", 0.4514, 0, 0.7625]], "relaxed_in": "r²SCAN", "before_relaxation": {"source": "a calculated one from the Alexandria database", "space_group": "C2/m", "cell": {"a": 11.159, "b": 4.512, "c": 15.103, "beta": 110}, "sites": [["Ca", "4i", 0.0239, 0, 0.3818], ["Ca", "4i", 0.1081, 0, 0.9217], ["Ca", "4i", 0.2493, 0, 0.2323], ["Au", "4i", 0.2565, 0, 0.6067], ["Al", "4i", 0.3539, 0, 0.4631], ["Al", "4i", 0.3985, 0, 0.9215], ["Al", "4i", 0.455, 0, 0.7639]]}}, "notes_on_the_results": {"notes": ["DFT reaches this structure both by itself and after a learned potential has taken the relaxation's first steps. No distortion of lower symmetry was looked for, except any that an order of spins or orbitals brings, so the crystal may be unstable against one.", "No lower state came from starting with parallel or opposed spins."]}, "run_times": {"relaxation_and_ground_state": ["The learned potential PET-MAD, first guess at the structure, which DFT may not use (14 atoms): 13 s on 4 vCPUs (AMD EPYC).", "Our DFT code, r²SCAN single point, 2 runs (14 atoms, 36 k-points, spin-polarised): 27 to 30 s each on 4 vCPUs (AMD EPYC).", "Our DFT code, r²SCAN single point, 10 runs (14 atoms): from 7 s (120 k-points, light settings) to 22 s (120 k-points, spin-polarised, light settings) on 16 vCPUs (AMD EPYC), summing to 2.3 min.", "Our DFT code, r²SCAN relaxation, 2 runs (14 atoms): 9 s (48 k-points, 4 steps) and 20 s (120 k-points, 9 steps) on 16 vCPUs (AMD EPYC).", "Our DFT code, r²SCAN single point with band energies (14 atoms, 144 k-points, bands at 215 k-points): 24 s on 16 vCPUs (AMD EPYC).", "Our DFT code, r²SCAN single point with density of states (14 atoms, 64 k-points, 512-point k-mesh for the density of states): 17 s on 16 vCPUs (AMD EPYC).", "Our DFT code, r²SCAN+SOC single point with density of states (14 atoms, 64 k-points, 512-point k-mesh for the density of states): 50 s on 16 vCPUs (AMD EPYC).", "Together these used 74 vCPU-minutes."]}}